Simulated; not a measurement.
{"formula": "V3O5F", "space_group": "Pc", "property": "spontaneous polarisation and its reversal", "method": {"name": "r²SCAN+U (U = 1 eV on V), with a search for a non-polar structure from which the Berry phase could be followed, at 0 K", "program": "The DFT code, with our own scripts for that search", "known_error": "The error of these figures isn't known, since our tests against measurement counted no such run."}, "notes": ["References were sought only in the crystal's primitive cell. An antipolar order that needs a larger cell wasn't tried, and could lie far lower, even below the crystal.", "The remaining notes are on the crystal's structure and ground state.", "In our tests on oxides, the gap in r²SCAN with a U missed measured ones by 0.5 eV on average, and was about as often too wide as too narrow.", "r²SCAN+U can choose the wrong magnetic order, or give one to a crystal that really has none."], "caution": "Some of these results are doubtful; see the notes after them.", "values": {"spontaneous_polarisation_μC_per_cm2": null, "switching_barrier_upper_bound_meV_per_atom": null, "polar_well_depth_upper_bound_meV_per_atom": null, "ideal_switching_field_upper_bound_MV_per_cm": null, "reference_energy_above_the_crystal_meV_per_atom": null, "reference_structure": {"space_group": "P2/c", "cell": {"a": 4.625, "b": 4.851, "c": 9.667, "beta": 114.57}, "sites": [["V", "2e", 0, 0.1743, 0.25], ["V", "4g", 0.2225, 0.2549, 0.5665], ["O", "2f", 0.5, 0.8711, 0.25], ["O", "4g", 0.1169, 0.4132, 0.1414], ["O", "4g", 0.1531, 0.0413, 0.9207], ["F", "2b", 0.5, 0.5, 0]]}}, "structure": {"cell": {"a": 4.497, "b": 4.499, "c": 10.104, "beta": 116.05}, "sites": [["V", "2a", 0, 0.2136, 0], ["V", "2a", 0.2883, 0.2563, 0.3237], ["V", "2a", 0.6469, 0.2429, 0.6813], ["O", "2a", 0.2666, 0.0602, 0.4999], ["O", "2a", 0.3225, 0.4492, 0.1597], ["O", "2a", 0.6016, 0.058, 0.8364], ["O", "2a", 0.9147, 0.0395, 0.1591], ["O", "2a", 0.9889, 0.4463, 0.8376], ["F", "2a", 0.6668, 0.4608, 0.5023]], "relaxed_in": "r²SCAN+U (U = 1 eV on V)", "starting_structure": "a calculated one from the Materials Project"}, "ground_state": {"method": "r²SCAN+U", "program": "dft", "energy_above_hull_meV_per_atom": 0, "magnetic_order": "ferromagnetic"}, "notes_on_the_results": {"notes": ["No polarisation or barrier is given. The reference is a non-polar structure halfway to the reversed crystal, but its moments aren't the crystal's. Each atom is taken straight to a nearby place of its kind in the reversed copy, so routes on which a group turns far, and most on which layers slide, aren't tried.", "Relaxed with its symmetry held, the reference came out 226 meV per atom above the crystal. It is given with its own axes, origin and order of sites.", "With a U this crystal's electrons have several states, which weren't searched again in the reference. That could therefore lie lower, so its energy, the well's depth and the field aren't given as values. Where a reference slides back into the crystal, it is relaxed again from a symmetric filling of the orbitals, which can leave it tens of meV per atom too high."]}, "run_times": {"this_property": ["r²SCAN+U relaxation, 6 runs (18 atoms, spin-polarised): from 12 s (105 k-points, 4 steps) to 72 s (100 k-points, 16 steps) on 16 vCPUs, summing to 3.6 min.", "r²SCAN+U single point, 3 runs (18 atoms, spin-polarised): from 16 s (168 k-points) to 32 s (192 k-points) on 16 vCPUs, summing to 69 s.", "r²SCAN+U single point with band energies, 3 runs (18 atoms, 192 k-points, spin-polarised): from 49 s (bands at 21 k-points) to 72 s (bands at 190 k-points) on 16 vCPUs, summing to 3.0 min.", "Together these used 2.1 vCPU-hours."]}}